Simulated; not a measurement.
{"formula": "Ta2W2O11", "space_group": "R-3m", "property": "core-level binding energy in X-ray photoemission", "of": {"line": "W 4f7/2"}, "method": {"name": "HSE06 without the valence electrons' spin–orbit coupling, with a core electron taken out of one atom in a supercell of 60 atoms, and the valence electrons relaxed (ΔSCF)", "program": "dft", "known_error": "In our tests without moments, this calculation in HSE06 put 15 measured lines of elements past Ti too low by 0.4 to 2.8 eV, so only differences between one element's crystals should be set against measurements."}, "notes": ["The hole leaves the supercell charged. The DFT code adds 0.53 eV for its periodic images, with the electrons' permittivity of 3.7 to 4.2 that it gives in r²SCAN.", "Counted from the valence band's top, an energy tells as much of that top as of the atom's charge, and a spectrum that is counted from the Fermi level would lie higher.", "The energies are the calculation's own, with no measured line to set their scale. In the supercell, the DFT code's search for a lower state of the electrons was off. Satellites, vibrations and surfaces are left out.", "The remaining notes are on the crystal's structure and ground state.", "In a wide-gap oxide of Ti, V, Nb, Ta, Mo or W, the gap in r²SCAN+rVV10 is typically 0 to 15% below the measured edge of absorption, by our tests.", "With spin–orbit coupling a gap in r²SCAN+rVV10 is usually too narrow, so it needn't be nearer the real one than the gap without."], "values": {"binding_energy_from_the_valence_band_top_eV": 31.95, "counted_from": "the valence band's top"}, "structure": {"cell": {"a": 5.644, "c": 24.981}, "sites": [["Ta", "6c", 0, 0, 0.1271], ["W", "6c", 0, 0, 0.3843], ["O", "6c", 0, 0, 0.3153], ["O", "9d", 0.5, 0, 0.5], ["O", "18h", 0.1611, 0.8389, 0.0754]], "relaxed_in": "r²SCAN+rVV10", "starting_structure": "a calculated one from the Open Quantum Materials Database"}, "ground_state": {"method": "r²SCAN+rVV10", "program": "dft", "energy_above_hull_meV_per_atom": 58, "magnetic_order": "none"}, "notes_on_the_results": {"notes": ["The same calculation in plain r²SCAN gives 32.97 eV. Part of that difference is the core's own, and alike in all of the element's crystals."]}, "run_times": {"this_property": ["HSE06 single point (15 atoms, 36 k-points): 9 s on 16 vCPUs (AMD EPYC).", "r²SCAN DFPT permittivity and Born charges with their ground state (15 atoms, 49 k-points, further k-points of its own for the field's response): 13 s on 16 vCPUs (AMD EPYC).", "pydefect, image-charge correction: 2 s on 4 vCPUs (AMD EPYC).", "HSE06 ΔSCF core-level binding energy from a ground state and a spin-polarised core-hole run (60 atoms, 9 k-points): 17 min on 16 vCPUs (AMD EPYC).", "r²SCAN+rVV10 single point (15 atoms, 36 k-points): 6 s on 4 vCPUs (AMD EPYC).", "r²SCAN single point (15 atoms, 36 k-points): 6 s on 4 vCPUs (AMD EPYC).", "r²SCAN ΔSCF core-level binding energy from a ground state and a spin-polarised core-hole run (60 atoms, 9 k-points): 60 s on 16 vCPUs (AMD EPYC).", "Together these used 4.8 vCPU-hours."]}}